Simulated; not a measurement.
{"formula": "CsKGeF6", "space_group": "P312", "property": "electric field gradients and quadrupole couplings", "method": {"name": "r²SCAN", "program": "dft", "known_error": "In our tests on 74 crystals, 83 quadrupole couplings of various elements lay typically 10% from the measured ones, and within 25% four times in five, though small ones can be far off."}, "notes": ["The gradients are for atoms at rest. Vzz is the tensor's principal value of largest size. A coupling is the size of eQVzz/h, for the isotope's tabulated quadrupole moment Q (Stone, IAEA, INDC(NDS)-0833, 2021).", "The remaining notes are on the crystal's structure and ground state.", "The gap of a halide in r²SCAN is typically 25 to 35% too narrow, by our tests."], "structure": {"cell": {"a": 6.188, "c": 5.733}, "sites": [["Cs", "1a", 0, 0, 0], ["K", "1d", "1/3", "2/3", 0.5], ["Ge", "1f", "2/3", "1/3", 0.5], ["F", "6l", 0.4284, 0.0928, 0.6808]], "relaxed_in": "r²SCAN", "starting_structure": "a calculated one from the Alexandria database"}, "values": {"sites": {"Cs": {"Vzz_1e21_V_per_m2": -1.83, "asymmetry": 0.0, "isotope": "133Cs", "quadrupole_coupling_size_MHz": 0.151, "highest_NQR_line_MHz": 0.032}, "K": {"Vzz_1e21_V_per_m2": 3.14, "asymmetry": 0.0, "Vzz_axis": "along c", "isotope": "39K", "quadrupole_coupling_size_MHz": 4.58, "highest_NQR_line_MHz": 2.29}, "Ge": {"Vzz_1e21_V_per_m2": 0.36, "asymmetry": 0.0, "isotope": "73Ge", "quadrupole_coupling_size_MHz": 1.69, "highest_NQR_line_MHz": 0.282}, "F": {"Vzz_1e21_V_per_m2": 13.4, "asymmetry": 0.05}}}, "ground_state": {"method": "r²SCAN", "program": "dft", "energy_above_hull_meV_per_atom": 52, "magnetic_order": "none"}, "run_times": {"this_property": ["r²SCAN single point with electric field gradients (9 atoms, 252 k-points): 20 s on 4 vCPUs (Intel Xeon)."]}}